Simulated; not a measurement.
{"material": "amorphous SiO₂/largely crystalline HfO₂ with an oxide layer of 50% Eu and 50% Zr", "family": "dipole layers between amorphous silica and largely crystalline hafnia", "design": {"dopant": "Zr", "codopant": "Eu", "share": 50}, "added_cations_1e14_per_cm2": {"Eu": 3.63, "Zr": 3.63}, "method": "Learned potentials made this structure. NEP89 quenched the two films, and PET-MAD relaxed them, and then, with every mass set to 25 u, melted the middle of the stack at 5000 K, held it at 3200 K for 4.5 ps, cooled it to 1400 K in 9 ps and then to 100 K, and relaxed it. r²SCAN in VASP at 420 eV (PAW, Γ point, dipole correction) then relaxed it for up to 12 steps, towards 0.12 eV/Å. Atoms tagged 0 stayed where the potentials put them, and those tagged 2 moved as one body. A threshold shift is the vacuum step of a blank, which is the same stack with a layer of HfO₂, less this stack's. The learned potential is poor for open 4f shells, so it melted Y in place of Eu, and only the DFT relaxation tells the two apart. There Eu is trivalent, with its 4f electrons held in the core, so their levels are left out of the gap. Our DFT code has no PAW file of Eu, Gd or Yb with 4f in the core, so VASP calculated these cells. The undoped ones are our DFT code's.", "check_against_measurements": "This method missed its check: for six elements, differences between mean shifts were 0.32 V off, where 0.25 was allowed and predicting no change gives 0.44. That supports a large change's direction, and not its size. The other quantities are unchecked. No measured shift was compared for Eu. No measured shift was compared for Zr.", "limits": "There is no silicon channel, gate metal or fixed charge, and the layer was put at the interface by hand. The potentials have no explicit long-range electrostatics. PET-MAD's energies favour large dipoles more than r²SCAN's do, so it probably exaggerates differences between layers. The slab's free faces can set its gap. The melt's height is fixed by an assumed volume for each oxide, which the added thickness mostly repeats.", "note": "This is one small glass. Its step scatters from glass to glass by 0.6 to 1.2 V, depending on the layer, so only the mean of many is a prediction. A state's shares are of its weight inside VASP's PAW spheres, and another division would give other shares.", "zero_of_the_shifts": "The blank only adds HfO₂ to HfO₂, which should shift nothing, yet its vacuum step lies 0.26 ± 0.05 V from that of the stack with no layer, for an unknown cause. So the zero of these shifts is unsure by about that much, and those from the blank were mostly more negative than the measured ones.", "threshold_shift_of_all_cells_V": {"mean": -0.274, "standard_error": 0.07, "cells": 127, "mean_from_the_stack_with_no_layer": -0.013}, "r2SCAN": {"vacuum_step_hafnia_less_silica_eV": -2.049, "slab_gap_eV": 3.735, "highest_filled_state_shares": {"O": 0.95, "Si": 0.01, "Hf": 0.0, "Zr": 0.0, "Eu": 0.04}, "lowest_empty_state_shares": {"O": 0.17, "Si": 0.0, "Hf": 0.55, "Zr": 0.27, "Eu": 0.01}, "threshold_shift_V": 1.083, "largest_force_left_eV_per_angstrom": 0.251, "dopants": {"Eu": {"effective_coordination_number": 5.22, "oxygen_bond_angstrom": 2.281, "share_of_its_oxygens_on_Si": 0.57, "share_of_its_oxygens_on_Hf": 0.52}, "Zr": {"effective_coordination_number": 5.32, "oxygen_bond_angstrom": 2.093, "share_of_its_oxygens_on_Si": 0.24, "share_of_its_oxygens_on_Hf": 0.81}}, "Si_O_Si_bridges": 40, "oxygens_on_one_Si": 16, "O_O_bonds": 0}, "HSE06_on_that_structure": {"slab_gap_eV": 5.021}, "structure_from_the_learned_potentials": {"cell_angstrom": [10.5, 10.5, 29.0], "elements": "O Si Si Si O O O Si O O O O O O O Si O O Si Si O O Si O O Si O O Si O Si O Si O Si O O O Si O O O O O Si Si O O O Si O O O O Si O O Si O O O O O Si O Si O Si Si Si O O O O Hf O O O Hf Hf O Hf O Hf Hf O O Hf O O O O Hf O O O O Hf Hf O O O Hf O O Hf O O O O Hf O Hf Hf O O Hf Hf Hf O O O O O O O O O Hf O O Hf Hf Hf Hf O O O O Hf O O O O O Zr Zr Eu O Zr O O O Zr O O O O Eu O O O Eu O O Eu", "tags": "0001010110010101001110110111000101111000000100001001010101111010110001011212121111122222121211121222222211212221121212112122121111212212112221111111111111111111111111", "positions_angstrom": [[7.743, 0.365, 5.503], [9.655, 6.299, 8.121], [7.18, 1.645, 6.378], [8.691, 6.158, 11.041], [1.966, 5.513, 5.705], [2.374, 3.471, 9.559], [10.245, 7.582, 7.336], [2.028, 8.86, 10.134], [0.602, 8.96, 10.943], [6.762, 8.245, 5.308], [7.498, 1.3, 7.956], [8.054, 2.036, 11.176], [8.402, 5.485, 7.471], [5.597, 1.48, 11.879], [0.429, 5.288, 8.043], [0.353, 8.024, 12.293], [3.124, 0.401, 6.729], [3.268, 7.054, 7.467], [3.128, 7.594, 11.739], [5.611, 6.103, 11.104], [9.787, 6.845, 12.024], [9.973, 4.476, 5.751], [6.765, 6.614, 15.099], [7.441, 10.455, 12.8], [5.882, 6.712, 7.296], [1.913, 0.471, 15.21], [7.083, 10.319, 10.128], [10.204, 8.822, 13.55], [1.796, 0.036, 7.599], [5.55, 1.588, 6.178], [4.544, 6.226, 8.054], [3.218, 9.24, 11.3], [3.195, 3.532, 8.146], [9.197, 6.679, 9.591], [9.31, 3.034, 11.464], [5.599, 10.42, 14.795], [8.753, 4.559, 11.233], [1.057, 1.199, 8.494], [6.973, 10.341, 8.505], [4.412, 6.795, 5.169], [4.245, 4.676, 7.671], [9.366, 8.758, 5.317], [4.045, 2.17, 8.254], [5.606, 4.632, 11.692], [7.913, 9.271, 5.897], [8.308, 4.665, 6.074], [7.144, 5.593, 5.27], [2.264, 9.379, 8.645], [3.036, 0.175, 16.389], [2.872, 6.86, 5.889], [5.365, 10.351, 8.147], [4.962, 6.292, 9.616], [7.734, 9.245, 7.546], [2.04, 1.244, 10.916], [6.051, 6.814, 5.684], [10.439, 2.766, 10.336], [7.751, 3.126, 6.048], [7.042, 0.476, 14.31], [1.847, 7.448, 12.745], [5.435, 7.606, 15.096], [7.144, 6.68, 11.196], [1.903, 3.441, 7.134], [2.485, 10.35, 13.885], [0.908, 4.65, 6.611], [2.462, 7.266, 10.259], [7.031, 0.822, 11.453], [0.64, 10.018, 6.628], [0.274, 8.526, 6.137], [4.538, 0.976, 7.296], [1.355, 2.174, 9.82], [1.712, 7.989, 5.499], [7.687, 7.369, 16.285], [8.788, 0.556, 19.906], [2.191, 5.76, 22.01], [10.056, 2.222, 19.652], [10.164, 2.265, 21.803], [3.586, 2.855, 13.631], [2.192, 9.261, 22.013], [4.967, 2.255, 19.758], [4.862, 5.605, 19.687], [6.109, 4.052, 20.229], [9.959, 5.778, 19.706], [1.073, 2.391, 18.224], [3.657, 9.259, 23.41], [6.322, 0.516, 22.308], [7.437, 2.267, 22.011], [4.909, 5.765, 21.826], [6.322, 7.514, 22.309], [8.851, 3.946, 19.703], [4.952, 0.513, 23.783], [3.697, 0.756, 19.586], [7.768, 4.016, 23.827], [9.743, 9.224, 19.75], [3.049, 7.834, 16.396], [8.712, 5.841, 17.978], [7.434, 9.266, 22.013], [0.755, 5.657, 18.055], [3.657, 2.259, 23.41], [8.914, 2.264, 23.391], [10.206, 7.515, 23.758], [7.766, 0.517, 23.826], [10.163, 5.764, 21.803], [3.656, 5.759, 23.408], [4.909, 9.265, 21.827], [0.793, 7.417, 20.053], [1.691, 7.56, 17.96], [2.509, 7.509, 23.826], [8.149, 9.233, 18.216], [2.509, 4.01, 23.826], [4.953, 7.511, 23.783], [1.077, 0.51, 22.291], [0.507, 10.354, 15.804], [9.419, 5.743, 15.882], [1.077, 4.009, 22.288], [6.108, 5.514, 18.098], [2.509, 0.509, 23.831], [7.276, 7.36, 18.338], [8.914, 5.763, 23.391], [2.064, 4.151, 18.424], [3.653, 3.809, 19.594], [10.208, 4.011, 23.759], [8.379, 4.018, 16.217], [10.205, 0.514, 23.759], [4.953, 4.013, 23.784], [3.299, 6.057, 18.393], [4.91, 2.266, 21.827], [5.867, 7.487, 20.103], [0.464, 9.194, 18.172], [4.825, 9.365, 19.459], [3.012, 8.835, 18.938], [2.192, 2.258, 22.012], [4.673, 9.308, 16.204], [1.077, 7.51, 22.288], [8.913, 9.264, 23.391], [2.243, 3.86, 14.776], [7.436, 5.765, 22.011], [0.851, 4.089, 20.17], [8.679, 7.434, 19.93], [7.767, 7.514, 23.825], [6.322, 4.015, 22.309], [10.162, 9.264, 21.803], [8.805, 2.061, 17.891], [0.287, 4.493, 15.116], [0.75, 0.507, 20.191], [5.889, 5.216, 15.236], [9.677, 9.012, 15.394], [7.612, 3.932, 18.08], [3.497, 0.881, 12.32], [8.134, 6.198, 14.296], [7.407, 0.637, 18.36], [4.57, 6.998, 12.062], [8.212, 10.491, 15.379], [9.798, 2.812, 12.981], [4.104, 6.068, 16.143], [3.15, 5.619, 14.549], [7.192, 2.101, 14.363], [6.209, 2.429, 18.167], [3.047, 4.085, 16.602], [5.668, 3.471, 13.411], [5.509, 10.406, 17.73], [6.191, 0.494, 20.136], [0.074, 7.404, 16.239], [1.98, 0.34, 18.383], [1.376, 2.017, 15.146], [5.391, 8.069, 17.753], [9.493, 2.455, 15.026]]}, "structure_after_r2SCAN": {"cell_angstrom": [10.5, 10.5, 29.0], "elements": "O Si Si Si O O O Si O O O O O O O Si O O Si Si O O Si O O Si O O Si O Si O Si O Si O O O Si O O O O O Si Si O O O Si O O O O Si O O Si O O O O O Si O Si O Si Si Si O O O O Hf O O O Hf Hf O Hf O Hf Hf O O Hf O O O O Hf O O O O Hf Hf O O O Hf O O Hf O O O O Hf O Hf Hf O O Hf Hf Hf O O O O O O O O O Hf O O Hf Hf Hf Hf O O O O Hf O O O O O Zr Zr Eu O Zr O O O Zr O O O O Eu O O O Eu O O Eu", "tags": "0001010110010101001110110111000101111000000100001001010101111010110001011212121111122222121211121222222211212221121212112122121111212212112221111111111111111111111111", "positions_angstrom": [[7.743, 0.365, 5.503], [9.655, 6.299, 8.121], [7.18, 1.645, 6.378], [8.706, 6.167, 11.06], [1.966, 5.513, 5.705], [2.392, 3.487, 9.562], [10.245, 7.582, 7.336], [1.99, 8.755, 10.091], [0.635, 8.955, 11.012], [6.762, 8.245, 5.308], [7.498, 1.3, 7.956], [8.129, 2.01, 11.141], [8.402, 5.485, 7.471], [5.812, 1.254, 11.828], [0.429, 5.288, 8.043], [0.382, 8.015, 12.374], [3.124, 0.401, 6.729], [3.268, 7.054, 7.467], [3.112, 7.456, 11.669], [5.634, 6.057, 11.045], [9.798, 6.872, 12.027], [9.973, 4.476, 5.751], [6.966, 6.306, 14.786], [7.801, 10.298, 12.696], [5.882, 6.712, 7.296], [2.164, 0.248, 14.94], [7.235, 10.215, 10.089], [10.293, 8.701, 13.738], [1.796, 0.036, 7.599], [5.55, 1.588, 6.178], [4.544, 6.226, 8.054], [3.279, 9.076, 11.153], [3.195, 3.532, 8.146], [9.207, 6.666, 9.598], [9.37, 3.048, 11.381], [5.864, 10.075, 14.532], [8.76, 4.558, 11.233], [1.057, 1.199, 8.494], [6.973, 10.341, 8.505], [4.412, 6.795, 5.169], [4.245, 4.676, 7.671], [9.366, 8.758, 5.317], [4.045, 2.17, 8.254], [5.658, 4.526, 11.453], [7.913, 9.271, 5.897], [8.308, 4.665, 6.074], [7.144, 5.593, 5.27], [2.264, 9.379, 8.645], [3.372, -0.065, 16.027], [2.872, 6.86, 5.889], [5.365, 10.351, 8.147], [4.968, 6.367, 9.592], [7.734, 9.245, 7.546], [2.006, 1.288, 10.921], [6.051, 6.814, 5.684], [10.442, 2.837, 10.204], [7.751, 3.126, 6.048], [7.307, 0.218, 14.21], [1.874, 7.365, 12.73], [5.665, 7.319, 14.796], [7.15, 6.672, 11.216], [1.903, 3.441, 7.134], [2.604, 10.042, 13.614], [0.908, 4.65, 6.611], [2.351, 7.138, 10.217], [7.263, 0.68, 11.411], [0.64, 10.018, 6.628], [0.274, 8.526, 6.137], [4.538, 0.976, 7.296], [1.358, 2.195, 9.789], [1.712, 7.989, 5.499], [7.929, 7.009, 15.96], [9.028, 0.196, 19.437], [2.427, 5.398, 21.633], [10.291, 1.878, 19.279], [10.4, 1.903, 21.426], [3.874, 2.666, 13.398], [2.428, 8.899, 21.636], [5.256, 1.866, 19.389], [5.118, 5.228, 19.336], [6.375, 3.678, 19.866], [10.205, 5.435, 19.354], [1.297, 2.085, 17.879], [3.893, 8.897, 23.033], [6.558, 0.154, 21.931], [7.673, 1.906, 21.634], [5.145, 5.404, 21.449], [6.558, 7.152, 21.932], [9.133, 3.605, 19.36], [5.188, 0.151, 23.406], [3.973, 0.394, 19.245], [8.004, 3.654, 23.45], [9.988, 8.873, 19.395], [3.274, 7.544, 16.113], [8.968, 5.526, 17.668], [7.67, 8.904, 21.636], [1.031, 5.31, 17.78], [3.893, 1.897, 23.033], [9.15, 1.902, 23.014], [10.442, 7.153, 23.381], [8.002, 0.155, 23.449], [10.399, 5.402, 21.426], [3.892, 5.398, 23.031], [5.145, 8.903, 21.45], [1.03, 7.102, 19.709], [1.959, 7.176, 17.657], [2.745, 7.147, 23.45], [8.516, 8.842, 17.753], [2.745, 3.648, 23.449], [5.189, 7.149, 23.406], [1.314, 0.148, 21.914], [0.787, 10.289, 15.721], [9.598, 5.452, 15.496], [1.313, 3.647, 21.911], [6.371, 5.196, 17.787], [2.745, 0.147, 23.454], [7.524, 7.015, 18.011], [9.15, 5.401, 23.014], [2.325, 3.807, 18.09], [3.958, 3.425, 19.172], [10.444, 3.649, 23.382], [8.593, 3.766, 15.916], [10.441, 0.152, 23.382], [5.189, 3.651, 23.407], [3.549, 5.724, 18.099], [5.146, 1.904, 21.45], [6.127, 7.123, 19.761], [0.662, 8.803, 17.763], [5.078, 9.017, 19.127], [3.264, 8.483, 18.609], [2.428, 1.896, 21.635], [4.908, 8.979, 15.885], [1.313, 7.149, 21.911], [9.149, 8.902, 23.014], [2.465, 3.649, 14.427], [7.672, 5.403, 21.634], [1.118, 3.735, 19.828], [8.922, 7.114, 19.598], [8.003, 7.152, 23.448], [6.558, 3.653, 21.932], [10.398, 8.902, 21.426], [9.082, 1.771, 17.506], [0.536, 4.234, 14.896], [0.955, 0.138, 19.833], [6.071, 4.927, 15.019], [9.946, 8.817, 15.683], [7.859, 3.614, 17.759], [3.648, 0.712, 12.101], [8.258, 5.771, 13.948], [7.681, 0.28, 17.851], [4.545, 6.859, 12.019], [8.367, 10.254, 15.428], [9.926, 2.752, 12.85], [4.321, 5.76, 15.836], [3.358, 5.403, 14.235], [7.421, 1.828, 14.3], [6.496, 2.066, 17.805], [3.256, 3.828, 16.259], [5.984, 3.272, 13.146], [5.765, 10.064, 17.392], [6.464, 0.121, 19.764], [0.319, 7.015, 15.995], [2.221, 0.0, 17.997], [1.694, 1.797, 14.793], [5.657, 7.748, 17.442], [9.786, 2.127, 14.901]]}, "run_times": ["melt and quench of 2 cells with the learned potential PET-MAD, 64 runs (166 atoms): 3,130 to 5,239 s each on 4 vCPUs (AMD EPYC, Intel Xeon).", "r²SCAN relaxation in VASP, 128 runs (166 atoms): 823 to 12,157 s each on 16 vCPUs (AMD EPYC, Intel Xeon).", "HSE06 single point in VASP, 4 runs (166 atoms): 1,653 to 2,322 s each on 16 vCPUs (AMD EPYC, Intel Xeon)."]}